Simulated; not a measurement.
{"formula": "YScSe3", "space_group": "C2/m", "property": "relaxed structure and formation energy", "method": {"name": "r²SCAN+rVV10", "program": "dft"}, "notes": ["A learned potential took the relaxation's first steps, and DFT finished it. No distortion of lower symmetry was looked for, except any that an order of spins or orbitals brings, so the crystal may be unstable against one.", "The hull is built from a list of measured and predicted phases of these elements, in the same method. Most of those were relaxed by a learned potential and then loosely by DFT, which in a few left the potential's cell as it was.", "In our tests the cohesive energies of 22 transition metals missed by 0.4 eV per atom on average, and a compound carries its elements' errors in proportion.", "A label such as Sc1 counts that element's sites, in the structure's order.", "The formation energy is relative to hcp Y (ferromagnetic in r²SCAN+rVV10, unlike the real metal; the moments lower that metal by about 40 meV per Y atom), hcp Sc (ferromagnetic in r²SCAN+rVV10, unlike the real metal; the moments lower that metal by about 40 meV per Sc atom) and trigonal Se.", "Our list of phases has no other structure of this formula, so none was compared."], "caution": "Some of these results are doubtful; see the notes after them.", "values": {"formation_energy_eV_per_atom": -2.059, "energy_above_hull_meV_per_atom": 25, "cohesive_energy_eV_per_atom": 5.39, "band_gap_eV": 0.98, "gap_is_direct": false, "least_direct_gap_eV": 1.69, "density_g_per_cm3": 4.76, "volume_Å3_per_atom": 25.86, "magnetic_order": "none", "dimensions_of_bonding": 3, "is_polar": false, "nearest_neighbours_Å": {"Sc–Se": 2.7, "Y–Se": 2.82}, "neighbours": {"Y": "6 Se (2 at 2.82, 2 at 2.83 and 2 at 2.87 Å) [YSe₆ octahedron, angles 85 to 94°]", "Sc1": "6 Se (4 at 2.70 and 2 at 2.80 Å) [ScSe₆ octahedron]", "Sc2": "6 Se (4 at 2.71 and 2 at 2.72 Å) [ScSe₆ octahedron]", "Se1": "2 Sc at 2.72 and 2.80 Å and 2 Y at 2.83 Å", "Se2": "2 Sc at 2.70 and 2.71 Å and 2 Y at 2.82 and 2.87 Å"}, "shortest_distances_of_other_pairs_Å": {"Sc–Sc": 3.88, "Y–Sc": 3.91, "Y–Y": 3.94}, "lowest_mixture_of_other_formulas": [{"formula": "Sc2Se3", "space_group": "Fddd", "share_of_atoms": 0.5, "formation_energy_eV_per_atom": -1.976, "structure_is_from": "the Materials Project"}, {"formula": "Y2Se3", "space_group": "Fddd", "share_of_atoms": 0.5, "formation_energy_eV_per_atom": -2.192, "structure_is_from": "the Materials Project"}], "energy_above_that_mixture_meV_per_atom": 25}, "structure": {"cell": {"a": 6.822, "b": 12.063, "c": 6.68, "beta": 109.79}, "sites": [["Y", "4g", 0, 0.3318, 0], ["Sc", "2a", 0, 0, 0], ["Sc", "2d", 0, 0.5, 0.5], ["Se", "4i", 0.25, 0, 0.743], ["Se", "8j", 0.244, 0.156, 0.2535]], "relaxed_in": "r²SCAN+rVV10", "before_relaxation": {"source": "a calculated one from the Alexandria database", "space_group": "C2/m", "cell": {"a": 6.875, "b": 12.163, "c": 6.749, "beta": 109.77}, "sites": [["Y", "4g", 0, 0.3324, 0], ["Sc", "2a", 0, 0, 0], ["Sc", "2d", 0, 0.5, 0.5], ["Se", "4i", 0.2508, 0, 0.743], ["Se", "8j", 0.2438, 0.1555, 0.2521]]}}, "notes_on_the_results": {"notes": ["Through its 6 Se, Y shares edges with 3 Y and 5 Sc, and corners with 2 Sc. Through its 6 Se, Sc1 shares edges with 6 Y and 2 Sc, and corners with 2 Sc (Sc–Se–Sc 179°). Through its 6 Se, Sc2 shares edges with 4 Y and 2 Sc, and corners with 4 Y and 2 Sc (Sc–Se–Sc 179°).", "No moments survive from a start with parallel spins.", "The band gap is indirect, from Γ to the zone-boundary point k = (0.5, 0.5, −0.5). The least direct gap lies at the zone-boundary point k = (0, 1, 0). Here k is in the reciprocal axes of the conventional cell.", "At its size, the gap in r²SCAN+rVV10 is typically 20 to 40% too narrow, by our tests, and can be under half the real one."], "on_the_method": {"known_error": "On compounds with a large volume per atom in our tests, it missed measured formation enthalpies by 0.06 eV per atom and volumes by 1.7% on average. Its competing phases and elements may have used any of our builds. Put on one zero, their energies agreed within 0.13 meV per atom in nine of ten, but about one magnetic run in fifty ended in another state."}}, "run_times": {"relaxation_and_ground_state": ["The learned potential PET-MAD, first guess at the structure, which DFT may not use (10 atoms): 13 s on 4 vCPUs (Intel Xeon).", "r²SCAN+rVV10 single point (10 atoms, 36 k-points, spin-polarised): 17 s on 4 vCPUs (AMD EPYC).", "r²SCAN+rVV10 single point (10 atoms, 180 k-points): 9 s on 16 vCPUs (AMD EPYC).", "r²SCAN+rVV10 relaxation, 2 runs (10 atoms): 8 s (80 k-points, 3 steps) and 9 s (36 k-points, 5 steps) on 16 vCPUs (AMD EPYC).", "r²SCAN+rVV10 single point with band energies (10 atoms, 96 k-points, bands at 150 k-points): 12 s on 16 vCPUs (AMD EPYC).", "r²SCAN+rVV10 single point with band energies (10 atoms, 96 k-points, bands at 18 k-points): 17 s on 4 vCPUs (AMD EPYC).", "Together these used 13 vCPU-minutes."]}}